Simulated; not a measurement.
{"formula": "Sc2WRuC3", "space_group": "Cm", "property": "plasma frequency and Fermi velocity", "method": {"name": "r²SCAN", "program": "The DFT code and BoltzTraP2 26.3.1", "known_error": "In our tests on 28 metals, its plasma frequencies missed the measured ones by 13% in the median and were mostly too high, most of all in the magnets Fe and FeSn, at 1.7 and 2.6 times the measured."}, "notes": ["BoltzTraP2 interpolated the bands from 642 irreducible k-points. The sums over the Fermi surface are at 300 K, without spin–orbit coupling. The plasma frequency is Drude's, unscreened. All electrons are taken to have one mean free path λ, which isn't calculated. Correlations that make electrons heavier are left out."], "values": {"plasma_frequency_eV": 2.81, "rms_fermi_velocity_1e5_m_per_s": 3.29, "resistivity_times_mean_free_path_1e-16_ohm_m2": 21.9, "lowest_plasma_frequency_eV": 2.42, "highest_plasma_frequency_eV": 3.03, "resistivity_times_mean_free_path_along_best_axis_1e-16_ohm_m2": 19.2, "resistivity_times_mean_free_path_along_worst_axis_1e-16_ohm_m2": 28.9}, "structure": {"cell": {"a": 10.935, "b": 3.215, "c": 5.457, "beta": 109.97}, "sites": [["Sc", "2a", 0, 0, 0], ["Sc", "2a", 0.2255, 0, 0.6838], ["W", "2a", 0.4585, 0, 0.5055], ["Ru", "2a", 0.7692, 0, 0.1564], ["C", "2a", 0.3711, 0, 0.0957], ["C", "2a", 0.6148, 0, 0.8291], ["C", "2a", 0.8562, 0, 0.5711]], "relaxed_in": "r²SCAN", "starting_structure": "a calculated one from the Open Quantum Materials Database"}, "ground_state": {"method": "r²SCAN", "program": "dft", "energy_above_hull_meV_per_atom": 18, "magnetic_order": "none"}, "notes_on_the_results": {"notes": ["The plasma frequency is 3.03 eV along b, 2.95 at 17° from the normal to the bc plane and 2.42 at 17° from c, with a root mean square of 2.81. On their own k-mesh, these sums have 0.36 states per eV and atom at the Fermi level.", "The resistivity times λ is 19.2 × 10⁻¹⁶ Ω m² along b, 19.8 at 11° from [101] and 28.9 at 20° from c, with a harmonic mean of 21.9."]}, "run_times": {"this_property": ["r²SCAN single point with band energies, 3 runs (7 atoms, 525 k-points): from 10 s (bands at 262 k-points) to 13 s (bands at 320 k-points) on 16 vCPUs (AMD EPYC), summing to 34 s.", "BoltzTraP2, band interpolation and Boltzmann transport, 2 runs (7 atoms, 4 bands): 4 s (262 irreducible k-points) and 5 s (642 irreducible k-points) on 4 vCPUs (AMD EPYC).", "Together these used 9.7 vCPU-minutes."]}}